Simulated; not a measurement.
{"formula": "CaZnGe2N4", "space_group": "I-4", "property": "Bader charges", "method": {"name": "r²SCAN, with Bader's analysis of the density", "program": "our DFT code", "known_error": "In our tests on over 100 crystals, our DFT code's and VASP's mean charges of an element differed by 0.01 e in the median, and by about 0.3 e at most, in perchlorates, where our DFT code's match a calculation with all the electrons."}, "notes": ["Sites are numbered by element in the order of the structure's list, and are given only where an element's atoms differ by 0.05 e or more.", "A Bader charge is not an oxidation state: in a salt it's usually smaller, and in an alloy it also counts how the atoms share the space.", "Our own script averages the atoms' charges, and gives any maximum of the density on a bond between two like atoms of a non-metal or metalloid to those atoms.", "The remaining notes are on the crystal's structure and ground state.", "The gap in r²SCAN is typically 20 to 30% too narrow, by our tests."], "values": {"mean_charges_e": {"Ca": 1.49, "Zn": 1.09, "Ge": 2.04, "N": -1.66}, "charges_of_unlike_sites_e": {"Ge1": 2.07, "Ge2": 2.0}, "mean_basin_volumes_Å3": {"Ca": 11.9, "Zn": 11.8, "Ge": 9.0, "N": 14.4}}, "structure": {"cell": {"a": 4.967, "c": 8.058}, "sites": [["Ca", "2a", 0, 0, 0], ["Zn", "2c", 0, 0.5, 0.25], ["Ge", "2b", 0, 0, 0.5], ["Ge", "2d", 0, 0.5, 0.75], ["N", "8g", 0.192, 0.2313, 0.6361]], "relaxed_in": "r²SCAN", "starting_structure": "a calculated one from the Open Quantum Materials Database"}, "ground_state": {"method": "r²SCAN", "program": "our DFT code", "energy_above_hull_meV_per_atom": 83, "magnetic_order": "none"}, "run_times": {"this_property": ["Our DFT code, r²SCAN single point with Bader charges (8 atoms, 432 k-points): 12 s on 4 vCPUs (AMD EPYC)."]}}